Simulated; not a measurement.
{"formula": "ScVO4", "space_group": "Cmcm", "property": "effective masses", "method": {"name": "r²SCAN without spin–orbit coupling or phonons, as the bare bands' conductivity masses, averaged over each edge's carriers at 300 K", "program": "The DFT code and BoltzTraP2 26.3.1", "known_error": "In our tests against HSE06 with spin–orbit coupling, r²SCAN's mean masses were 8% off for the electrons of 12 semiconductors and 13% off for the holes of nine, which were mostly too light."}, "notes": ["A carrier's mass is the harmonic mean over directions.", "The distance to the next band is the least at one k-point, among the states within 0.1 eV of the edge.", "Coordinates of k are in the reciprocal axes of the conventional cell.", "The remaining notes are on the crystal's structure and ground state.", "In our tests on thirteen oxides of pentavalent V, the gap in r²SCAN was from 13% narrower than the measured one to 30% wider, and more often wider."], "values": {"electron_mass_mₑ": 1.2, "electron_masses_by_direction_mₑ": {"along a": 0.8, "along b": 1.3, "along c": 2.4}, "electron_density_of_states_mass_mₑ": 1.3, "effective_density_of_conduction_states_at_300_K_per_cm3": 3.8e+19, "conduction_bottom_at": "Γ", "distance_to_the_next_conduction_band_eV": 0.36, "hole_mass_mₑ": 2.4, "hole_masses_by_direction_mₑ": {"along a": 0.97, "along b": 4.6, "along c": 32}, "hole_density_of_states_mass_mₑ": 8.3, "effective_density_of_valence_states_at_300_K_per_cm3": 6e+20, "valence_top_at": "near k = (0, 0.16, 0.07)", "distance_to_the_next_valence_band_eV": 0.0}, "structure": {"cell": {"a": 5.682, "b": 8.43, "c": 6.518}, "sites": [["Sc", "4a", 0, 0, 0], ["V", "4c", 0, 0.3599, 0.25], ["O", "8f", 0, 0.2449, 0.0433], ["O", "8g", 0.24, 0.9752, 0.25]], "relaxed_in": "r²SCAN", "starting_structure": "a calculated one from the Open Quantum Materials Database"}, "ground_state": {"method": "r²SCAN", "program": "dft", "energy_above_hull_meV_per_atom": 13, "magnetic_order": "none"}, "notes_on_the_results": {"notes": ["The remaining notes are on the crystal's structure and ground state.", "The crystal lies 13 meV per atom above another structure of this formula, a measured one (COD 4501809) in space group I4_1/amd."]}, "run_times": {"this_property": ["r²SCAN single point with band energies, 2 runs (12 atoms, 60 k-points): 8 s (bands at 1 k-point) and 12 s (bands at 69 k-points) on 4 vCPUs (AMD EPYC).", "r²SCAN single point with band energies, 4 runs (12 atoms, 60 k-points): from 8 s (bands at 254 k-points) to 10 s (bands at 320 k-points) on 16 vCPUs (AMD EPYC), summing to 36 s.", "BoltzTraP2, band interpolation and Boltzmann transport (12 atoms, 6 bands, 551 irreducible k-points): 7 s on 4 vCPUs (Intel Xeon).", "Together these used 11 vCPU-minutes."]}}